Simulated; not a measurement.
{"formula": "MnCrNbO6", "space_group": "P4_2nm", "property": "magnetocrystalline anisotropy and orbital moments", "method": {"name": "r²SCAN with spin–orbit coupling, in the projected form, by second variation, without the spins' canting", "program": "dft", "known_error": "On insulators with first-row d³ or high-spin d⁵ ions in our tests, it missed the measured anisotropy by up to 0.35 meV per magnetic atom. On eight of those in the DFT code, second variation missed by up to 0.13 meV, which was half of that crystal's measured value, and gave the wrong sign for one with a tiny anisotropy. r²SCAN has no unique form for spins that can tilt. On 60 random magnets with small cells, in the DFT code but with older PAW data and coarser k-meshes, the spin–orbit part in its multicollinear form, which we trust less, differed from the projected form's by a median of 21%, and had the other sign for 6."}, "notes": ["In the calculated order, spins are parallel out to 2.95 Å, and opposed in half of the Cr–Mn pairs at 3.56 Å and in all of the Cr–Cr pairs at 4.57 Å. The real crystal's pattern can be another.", "Spin–orbit coupling is added to the collinear state by second variation. In r²SCAN the spin moments within atomic spheres are Mn ±2.52, Cr ±2.32 μB. This calculation leaves out the U, so its moments and gap differ from the ground state's. The magnetic atoms are taken to be those of Mn and Cr. Without spin–orbit coupling, and on a rough k-mesh, the gap is about 1.1 eV.", "The anisotropy is for 0 K, and includes the dipolar energy. We haven't tested the orbital moments against measurements.", "The remaining notes are on the crystal's structure and ground state.", "In our tests on oxides, the gap in r²SCAN with a U missed measured ones by 0.5 eV on average, and was about as often too wide as too narrow.", "r²SCAN+U can choose the wrong magnetic order, or give one to a crystal that really has none."], "caution": "Some of these results are doubtful; see the notes after them.", "values": {"anisotropy_constant_MJ_per_m3": -0.0048, "anisotropy_energy_meV_per_magnetic_atom": -0.0014, "easy_plane_at_right_angles_to": "c", "direction_is_clear_of_the_known_error": false, "orbital_moments_μB": {"spins along c": {"Mn": -0.014, "Cr": -0.025}, "spins along a": {"Mn": -0.015, "Cr": -0.024}}}, "structure": {"cell": {"a": 4.575, "c": 8.883}, "sites": [["Mn", "2a", 0, 0, 0], ["Cr", "2a", 0, 0, 0.3325], ["Nb", "2a", 0, 0, 0.6636], ["O", "4c", 0.1903, 0.1903, 0.1621], ["O", "4c", 0.1929, 0.1929, 0.8381], ["O", "4c", 0.2043, 0.2043, 0.5026]], "relaxed_in": "r²SCAN+U (U = 1.7 eV on Mn and 1 eV on Cr)", "starting_structure": "a calculated one from the Alexandria database"}, "ground_state": {"method": "r²SCAN+U", "program": "dft", "energy_above_hull_meV_per_atom": 10, "magnetic_order": "antiferromagnetic"}, "notes_on_the_results": {"notes": ["The spins come out lying in the plane at right angles to c. Along c they cost 0.0014 meV per magnetic atom more, so K = −0.0048 MJ/m³. K is less than semilocal functionals usually miss by in an insulator, so which direction is easier isn't settled.", "In meV per magnetic atom, the energy along a less that along c is made of −0.0357 from spin–orbit coupling in second variation and +0.0343 from the dipolar fields between the atoms (without a sample's shape). Half the change in each element's spin–orbit energy is Mn −0.0315, Cr −0.0105, Nb +0.0114, O −0.0050. That splits what two elements cause together equally between them, and would add up to the first part if second order were exact.", "Orbital moments are means over a site's atoms, projected on orthogonalised (Löwdin) atomic orbitals, in second variation, and positive where parallel to the atom's spin.", "The dipolar part is summed over the spin density of the run without spin–orbit coupling. It leaves out each atom's field on itself, taking an atom to be all the points that lie nearest to it. With touching spheres as the atoms, it would be +0.0299 meV per magnetic atom, in place of +0.0343.", "In its projected form, r²SCAN sees the spin density only along the direction that is being tested, so a tilt of the spins away from that direction has no exchange field. Symmetry lets the spins cant when they lie along some of these directions. The projected form leaves out the energy of that canting, which can exceed the whole anisotropy, and reverse its sign. Second variation in the multicollinear form, which includes canting but can also give an ion a false anisotropy, above all one of spin ½, would make the whole energy along a less that along c −0.0125 meV per magnetic atom, in place of −0.0014.", "The finest k-mesh has 256 points, with a smearing of 0.05 eV. The directions are compared by their free energies at that smearing. The PAW data and the cutoff, of 594 eV, are the defaults of the DFT code."]}, "run_times": {"this_property": ["r²SCAN single point (36 atoms, 32 k-points, spin-polarised): 23 s on 8 vCPUs (Intel Xeon).", "NumPy and SciPy, dipolar sum over the spin density: 19 s on 8 vCPUs (Intel Xeon).", "r²SCAN single point with force-theorem magnetic anisotropy, continued from the converged state, 3 runs (36 atoms, 32 k-points, spin-polarised): from 2.0 min to 8.0 min (256-point k-mesh for the non-self-consistent bands) on 8 vCPUs (Intel Xeon), summing to 16 min.", "Together these used 2.2 vCPU-hours."]}}